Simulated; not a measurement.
{"material": "SnS on ZnPS₃", "family": "stacked monolayers of unlike semiconductors", "design": {"first": "ZnPS3", "second": "SnS"}, "what": "The band offsets of one monolayer on another. The barrier for an electron is the second sheet's conduction edge less the first's, and for a hole the first's valence edge less the second's. Where a sheet's two faces are of different elements, the one named last faces the other sheet. A polar sheet's free structure may be given either way up. No sheet's stability was tested. Structures are Cartesian, in Å.", "method": "Each free sheet is relaxed in r²SCAN+rVV10 within its structure type, after a rough relaxation in PBEsol. Its band edges against the vacuum are HSE06's, with r²SCAN's shift by spin–orbit coupling. A slightly strained common cell, relaxed in r²SCAN+rVV10, adds the dipole that joining makes. It stands for a twisted or incommensurate stack, on which the spacing and binding depend. The sheets' mixing of states and screening of each other are left out, as are excitons, and an alloy is one ordered cell. All is in VASP, without spin polarisation.", "check_against_measurements": {"summary": "No barrier for electrons was scored against a measurement in this family. Five between dichalcogenides of Mo, W or Pt were missed by 0.07 eV on average (Baranowski 2017, Li 2021, Catanzaro 2023, Zhao 2024, Zhang 2025). The one that was found for another sheet, from MoS₂ into BN, is converted from two measurements for holes that disagree (Xing 2020, Huberich 2026), and the calculation is 1.3 eV under their mean. The barrier for holes failed its check, mostly through doubtful measurements that it missed by up to 2.8 eV, as from WSe₂ into SnS₂ (Zribi 2019). It was 0.4 to 0.5 eV too small into BN from three dichalcogenides (Ulstrup 2019, Sushko 2020, Magorrian 2022), and 0.4 too large from MoSe₂ into PbI₂ (Xiao 2020). From WS₂ into GaS it is 0.97 eV, against 0.58 for stoichiometric GaS and 0.92 for a sulphur-poor film (Lu 2021). The least change below is a guess from those misses. No binding energy was checked.", "properties": {"barrier for electrons": {"bar": "unchecked", "least_change_taken_as_resolved": "0.6 eV"}}, "failed": {"barrier for holes": "an error in a change of 1.12 eV, against a bar of 0.35 and 1.07 for predicting no change, mostly through three doubtful measurements among nine"}}, "caution": "Some of these results are doubtful; see the notes after them.", "first": {"name": "ZnPS3", "formula": "ZnPS3", "structure_type": "a honeycomb of cations around pairs of P, like FePS₃", "edges_against_the_facing_vacuum_eV": {"r2SCAN": {"valence": -6.322, "conduction": -3.535}, "HSE06": {"valence": -6.744, "conduction": -3.314}, "HSE06_with_spin_orbit_shift": {"valence": -6.748, "conduction": -3.318}}, "edges_in_this_cell's_zone": ["K", "Γ"], "gap_eV": 3.43, "least_direct_gap_eV": 3.683, "vacuum_rise_from_far_to_facing_side_eV": 0.0, "before_relaxing": {"symbols": ["Zn", "P", "S", "Zn", "P", "S", "S", "S", "S", "S"], "cell": [[6.01046, -0.0, 0.0], [-3.00523, 5.205211, 0.0], [0.0, 0.0, 17.233791]], "positions": [[-0.002636, 3.471663, 8.616895], [-0.002636, 0.001522, 7.511393], [1.977072, 0.001522, 7.0], [3.002595, 1.736592, 8.616895], [3.002595, 5.206733, 9.722397], [3.992448, 3.492256, 10.233791], [0.987218, 1.715998, 10.233791], [1.022887, 5.206733, 10.233791], [2.012741, 3.492256, 7.0], [-0.992489, 1.715998, 7.0]]}, "relaxed": {"symbols": ["Zn", "P", "S", "Zn", "P", "S", "S", "S", "S", "S"], "cell": [[5.941912, 0.0, 0.0], [-2.970956, 5.145847, 0.0], [0.0, 0.0, 17.199653]], "positions": [[-0.002606, 3.432069, 8.599826], [5.939306, 0.001505, 7.505527], [1.957733, 0.001505, 6.999999], [2.96835, 1.716787, 8.599826], [5.939306, 0.001505, 9.694125], [3.948519, 3.449649, 10.199653], [0.977563, 1.699208, 10.199653], [3.978968, 0.001505, 10.199653], [1.988181, 3.449649, 6.999999], [4.959137, 1.699208, 6.999999]]}}, "second": {"name": "SnS", "formula": "SnS", "structure_type": "puckered, like black phosphorus", "edges_against_the_facing_vacuum_eV": {"r2SCAN": {"valence": -4.925, "conduction": -3.03}, "HSE06": {"valence": -5.128, "conduction": -2.912}, "HSE06_with_spin_orbit_shift": {"valence": -5.123, "conduction": -2.997}}, "edges_in_this_cell's_zone": ["0.56 Å⁻¹ from Γ", "0.66 Å⁻¹ from Γ"], "gap_eV": 2.126, "least_direct_gap_eV": 2.324, "vacuum_rise_from_far_to_facing_side_eV": -0.0, "before_relaxing": {"symbols": ["Sn", "S", "Sn", "S"], "cell": [[4.026, 0.0, 0.0], [0.0, 4.4408, 0.0], [0.0, 0.0, 16.5864]], "positions": [[0.0, 0.177632, 9.5864], [2.013, 2.042768, 9.5864], [2.013, 2.398032, 7.0], [0.0, -0.177632, 7.0]]}, "relaxed": {"symbols": ["Sn", "S", "Sn", "S"], "cell": [[3.966142, 0.0, 0.0], [0.0, 4.347258, 0.0], [0.0, 0.0, 16.953471]], "positions": [[0.0, 0.215361, 9.953471], [1.983071, 1.958268, 9.53263], [1.983071, 2.38899, 7.0], [0.0, 4.131897, 7.420841]]}}, "alignment": "type II, with electrons in ZnPS₃ and holes in SnS, 1.73 eV apart", "barriers_from_first_into_second_eV": {"electron": 0.398, "hole": -1.702}, "stack": {"principal_strains": [[0.0139, -0.0122], [0.0126, -0.0134]], "spacing_A": 3.438, "rigid_binding_meV_per_A2": 15.31, "rise_of_second_sheet_by_the_dipole_eV": 0.077, "before_relaxing": {"symbols": ["Zn", "P", "S", "Zn", "P", "S", "S", "S", "S", "S", "Zn", "P", "S", "Zn", "P", "S", "S", "S", "S", "S", "Zn", "P", "S", "Zn", "P", "S", "S", "S", "S", "S", "Zn", "P", "S", "Zn", "P", "S", "S", "S", "S", "S", "Zn", "P", "S", "Zn", "P", "S", "S", "S", "S", "S", "Zn", "P", "S", "Zn", "P", "S", "S", "S", "S", "S", "Zn", "P", "S", "Zn", "P", "S", "S", "S", "S", "S", "Zn", "P", "S", "Zn", "P", "S", "S", "S", "S", "S", "Zn", "P", "S", "Zn", "P", "S", "S", "S", "S", "S", "Sn", "S", "Sn", "S", "Sn", "S", "Sn", "S", "Sn", "S", "Sn", "S", "Sn", "S", "Sn", "S", "Sn", "S", "Sn", "S", "Sn", "S", "Sn", "S", "Sn", "S", "Sn", "S", "Sn", "S", "Sn", "S", "Sn", "S", "Sn", "S", "Sn", "S", "Sn", "S", "Sn", "S", "Sn", "S", "Sn", "S", "Sn", "S", "Sn", "S", "Sn", "S", "Sn", "S", "Sn", "S", "Sn", "S", "Sn", "S", "Sn", "S", "Sn", "S"], "cell": [[17.958786, 0.0, 0.0], [-9.32603, 15.347416, 0.0], [0.0, 0.0, 24.032125]], "positions": [[-0.07969, 3.412032, 8.599827], [5.983603, 0.001496, 7.505528], [1.972312, 0.001496, 7.0], [2.951957, 1.706764, 8.599827], [5.983603, 0.001496, 9.694126], [3.900532, 3.42951, 10.199654], [0.946705, 1.689288, 10.199654], [4.008633, 0.001496, 10.199654], [1.925562, 3.42951, 7.0], [4.957997, 1.689288, 7.0], [-3.188366, 8.527838, 8.599827], [2.874926, 5.117302, 7.505528], [-1.136365, 5.117302, 7.0], [-0.15672, 6.82257, 8.599827], [2.874926, 5.117302, 9.694126], [0.791855, 8.545315, 10.199654], [-2.161971, 6.805093, 10.199654], [0.899956, 5.117302, 10.199654], [-1.183115, 8.545315, 7.0], [1.849321, 6.805093, 7.0], [-6.297043, 13.643643, 8.599827], [-0.23375, 10.233107, 7.505528], [-4.245042, 10.233107, 7.0], [-3.265397, 11.938375, 8.599827], [-0.23375, 10.233107, 9.694126], [-2.316822, 13.66112, 10.199654], [-5.270648, 11.920899, 10.199654], [-2.20872, 10.233107, 10.199654], [-4.291791, 13.66112, 7.0], [-1.259356, 11.920899, 7.0], [5.906572, 3.412032, 8.599827], [11.969865, 0.001496, 7.505528], [7.958574, 0.001496, 7.0], [8.938219, 1.706764, 8.599827], [11.969865, 0.001496, 9.694126], [9.886794, 3.42951, 10.199654], [6.932967, 1.689288, 10.199654], [9.994895, 0.001496, 10.199654], [7.911824, 3.42951, 7.0], [10.944259, 1.689288, 7.0], [2.797896, 8.527838, 8.599827], [8.861188, 5.117302, 7.505528], [4.849897, 5.117302, 7.0], [5.829542, 6.82257, 8.599827], [8.861188, 5.117302, 9.694126], [6.778117, 8.545315, 10.199654], [3.824291, 6.805093, 10.199654], [6.886218, 5.117302, 10.199654], [4.803147, 8.545315, 7.0], [7.835583, 6.805093, 7.0], [-0.310781, 13.643643, 8.599827], [5.752512, 10.233107, 7.505528], [1.74122, 10.233107, 7.0], [2.720865, 11.938375, 8.599827], [5.752512, 10.233107, 9.694126], [3.66944, 13.66112, 10.199654], [0.715614, 11.920899, 10.199654], [3.777542, 10.233107, 10.199654], [1.694471, 13.66112, 7.0], [4.726906, 11.920899, 7.0], [11.892834, 3.412032, 8.599827], [17.956127, 0.001496, 7.505528], [13.944836, 0.001496, 7.0], [14.924481, 1.706764, 8.599827], [17.956127, 0.001496, 9.694126], [15.873056, 3.42951, 10.199654], [12.919229, 1.689288, 10.199654], [15.981157, 0.001496, 10.199654], [13.898086, 3.42951, 7.0], [16.930521, 1.689288, 7.0], [8.784158, 8.527838, 8.599827], [14.84745, 5.117302, 7.505528], [10.836159, 5.117302, 7.0], [11.815804, 6.82257, 8.599827], [14.84745, 5.117302, 9.694126], [12.764379, 8.545315, 10.199654], [9.810553, 6.805093, 10.199654], [12.87248, 5.117302, 10.199654], [10.789409, 8.545315, 7.0], [13.821845, 6.805093, 7.0], [5.675481, 13.643643, 8.599827], [11.738774, 10.233107, 7.505528], [7.727483, 10.233107, 7.0], [8.707128, 11.938375, 8.599827], [11.738774, 10.233107, 9.694126], [9.655702, 13.66112, 10.199654], [6.701876, 11.920899, 10.199654], [9.763804, 10.233107, 10.199654], [7.680733, 13.66112, 7.0], [10.713168, 11.920899, 7.0], [14.751268, 1.898351, 14.078654], [12.180704, 1.319289, 14.499495], [11.966873, 0.939138, 17.032125], [3.480881, 13.789065, 16.611284], [11.340666, 3.816778, 14.078654], [8.770102, 3.237716, 14.499495], [8.556271, 2.857565, 17.032125], [9.396309, 0.360076, 16.611284], [-0.143552, 15.32734, 14.078654], [-2.714117, 14.748278, 14.499495], [-2.927948, 14.368127, 17.032125], [-2.08791, 11.870638, 16.611284], [10.088254, 9.572059, 14.078654], [7.517689, 8.992997, 14.499495], [7.303858, 8.612846, 17.032125], [8.143896, 6.115357, 16.611284], [7.930065, 5.735205, 14.078654], [5.3595, 5.156143, 14.499495], [5.145669, 4.775992, 17.032125], [5.985707, 2.278503, 16.611284], [5.771875, 1.898351, 14.078654], [3.201311, 1.319289, 14.499495], [2.98748, 0.939138, 17.032125], [-5.498512, 13.789065, 16.611284], [6.677652, 11.490486, 14.078654], [4.107087, 10.911424, 14.499495], [3.893256, 10.531273, 17.032125], [4.733294, 8.033784, 16.611284], [4.519463, 7.653632, 14.078654], [1.948898, 7.07457, 14.499495], [1.735067, 6.694419, 17.032125], [2.575105, 4.19693, 16.611284], [2.361273, 3.816778, 14.078654], [-0.209291, 3.237716, 14.499495], [-0.423122, 2.857565, 17.032125], [0.416916, 0.360076, 16.611284], [8.835841, 15.32734, 14.078654], [6.265276, 14.748278, 14.499495], [6.051445, 14.368127, 17.032125], [6.891483, 11.870638, 16.611284], [3.26705, 13.408913, 14.078654], [0.696485, 12.829851, 14.499495], [0.482654, 12.4497, 17.032125], [1.322692, 9.952211, 16.611284], [1.108861, 9.572059, 14.078654], [-1.461704, 8.992997, 14.499495], [-1.675535, 8.612846, 17.032125], [-0.835497, 6.115357, 16.611284], [-1.049328, 5.735205, 14.078654], [14.338893, 5.156143, 14.499495], [14.125062, 4.775992, 17.032125], [14.9651, 2.278503, 16.611284], [-2.301741, 11.490486, 14.078654], [-4.872306, 10.911424, 14.499495], [-5.086137, 10.531273, 17.032125], [-4.246099, 8.033784, 16.611284], [13.498856, 7.653632, 14.078654], [10.928291, 7.07457, 14.499495], [10.71446, 6.694419, 17.032125], [11.554498, 4.19693, 16.611284], [-5.712343, 13.408913, 14.078654], [9.675878, 12.829851, 14.499495], [9.462047, 12.4497, 17.032125], [10.302085, 9.952211, 16.611284]]}, "relaxed": {"symbols": ["Zn", "P", "S", "Zn", "P", "S", "S", "S", "S", "S", "Zn", "P", "S", "Zn", "P", "S", "S", "S", "S", "S", "Zn", "P", "S", "Zn", "P", "S", "S", "S", "S", "S", "Zn", "P", "S", "Zn", "P", "S", "S", "S", "S", "S", "Zn", "P", "S", "Zn", "P", "S", "S", "S", "S", "S", "Zn", "P", "S", "Zn", "P", "S", "S", "S", "S", "S", "Zn", "P", "S", "Zn", "P", "S", "S", "S", "S", "S", "Zn", "P", "S", "Zn", "P", "S", "S", "S", "S", "S", "Zn", "P", "S", "Zn", "P", "S", "S", "S", "S", "S", "Sn", "S", "Sn", "S", "Sn", "S", "Sn", "S", "Sn", "S", "Sn", "S", "Sn", "S", "Sn", "S", "Sn", "S", "Sn", "S", "Sn", "S", "Sn", "S", "Sn", "S", "Sn", "S", "Sn", "S", "Sn", "S", "Sn", "S", "Sn", "S", "Sn", "S", "Sn", "S", "Sn", "S", "Sn", "S", "Sn", "S", "Sn", "S", "Sn", "S", "Sn", "S", "Sn", "S", "Sn", "S", "Sn", "S", "Sn", "S", "Sn", "S", "Sn", "S"], "cell": [[17.958786, 0.0, 0.0], [-9.32603, 15.347416, 0.0], [0.0, 0.0, 23.597673]], "positions": [[-0.065909, 3.405043, 8.624543], [5.989479, 0.007321, 7.52928], [1.967087, 0.020163, 7.032635], [2.940793, 1.713732, 8.622171], [-3.340813, 15.337946, 9.720685], [3.894565, 3.418017, 10.20824], [0.956088, 1.710471, 10.234595], [-5.304049, 15.344805, 10.228931], [1.921847, 3.42529, 7.005684], [4.977865, 1.691368, 7.027707], [-3.174886, 8.51688, 8.614046], [2.877354, 5.121991, 7.52997], [-1.144523, 5.137531, 7.031128], [-0.169249, 6.827124, 8.618218], [2.868832, 5.103289, 9.720857], [0.765054, 8.522652, 10.20603], [-2.178763, 6.827711, 10.232989], [0.903535, 5.097204, 10.22611], [-1.184994, 8.542688, 7.000444], [1.866534, 6.808115, 7.032126], [-6.28483, 13.639076, 8.625839], [-0.231573, 10.238334, 7.529722], [-4.249574, 10.251534, 7.032935], [-3.274238, 11.947194, 8.622433], [-0.240511, 10.220439, 9.720472], [-2.334152, 13.652073, 10.230008], [-5.275823, 11.925911, 10.241709], [-2.213003, 10.202077, 10.205505], [-4.297033, 13.655596, 7.015592], [-1.239897, 11.926008, 7.031984], [5.918827, 3.40466, 8.616831], [11.978545, 0.01306, 7.514573], [7.952312, 0.012017, 7.022114], [8.923332, 1.714386, 8.607525], [11.974144, -0.006285, 9.700983], [9.862012, 3.42043, 10.213147], [6.967489, 1.682877, 10.220642], [0.685851, 15.31923, 10.197258], [7.910077, 3.428097, 7.004112], [10.961407, 1.699146, 7.02602], [2.812854, 8.521636, 8.622272], [8.863966, 5.125203, 7.532167], [4.841437, 5.137004, 7.028401], [5.817929, 6.830875, 8.622435], [8.852076, 5.111023, 9.723127], [6.759015, 8.545659, 10.227867], [3.822856, 6.802857, 10.241704], [6.87977, 5.089253, 10.210332], [4.794612, 8.532794, 7.011241], [7.853058, 6.81076, 7.032161], [-0.297455, 13.633053, 8.6199], [5.75131, 10.235845, 7.520342], [1.734542, 10.252683, 7.033569], [2.707515, 11.9432, 8.614257], [5.742109, 10.222036, 9.709898], [3.670286, 13.649954, 10.166049], [0.712216, 11.916807, 10.254987], [3.780981, 10.215148, 10.228764], [1.692994, 13.661362, 7.0], [4.738079, 11.915904, 7.015225], [11.905961, 3.408795, 8.623961], [0.003162, 0.013682, 7.537519], [13.943488, 0.027576, 7.015219], [14.917323, 1.713851, 8.624923], [17.956163, 0.004281, 9.730025], [15.860087, 3.43833, 10.227893], [12.923404, 1.690678, 10.241833], [6.663778, 15.33885, 10.226781], [13.895552, 3.426063, 7.016589], [-1.011341, 1.694964, 7.031335], [8.796414, 8.51897, 8.617271], [-3.108983, 5.127842, 7.533486], [10.82898, 5.137596, 7.032824], [11.802414, 6.828477, 8.622588], [14.838092, 5.11647, 9.725373], [12.722543, 8.546632, 10.216846], [9.810842, 6.807527, 10.24958], [12.873508, 5.103083, 10.229968], [10.789866, 8.542186, 7.002616], [-4.123946, 6.808748, 7.026901], [5.692031, 13.639148, 8.603268], [-6.218591, 10.245175, 7.520474], [7.713576, 10.243633, 7.016225], [8.696812, 11.949542, 8.603713], [11.724085, 10.232566, 9.708502], [9.63976, 13.662596, 10.223423], [6.700328, 11.937821, 10.188105], [9.74481, 10.235705, 10.170996], [7.680531, 13.661678, 7.01047], [-7.223933, 11.931351, 7.016018], [14.747219, 1.887565, 13.638842], [12.174157, 1.316217, 14.041123], [11.962288, 0.938979, 16.589415], [3.485091, 13.791516, 16.231381], [11.340003, 3.815864, 13.64071], [8.764906, 3.238799, 14.039355], [8.552604, 2.857214, 16.58505], [9.399222, 0.36397, 16.213049], [-0.158981, 15.333809, 13.676034], [-2.734595, 14.75409, 14.040628], [-2.936749, 14.361972, 16.585235], [-2.085267, 11.876818, 16.188862], [10.103064, 9.558, 13.68409], [7.531134, 8.983533, 14.053319], [7.300038, 8.60585, 16.593661], [8.15171, 6.117211, 16.193763], [7.934508, 5.741679, 13.655007], [5.364785, 5.168667, 14.028001], [5.143879, 4.778624, 16.577347], [5.9878, 2.285109, 16.197684], [5.755152, 1.910051, 13.659169], [3.183339, 1.316807, 14.040238], [2.980877, 0.93273, 16.582872], [-5.495855, 13.793385, 16.184155], [6.68952, 11.493354, 13.702862], [4.10512, 10.910647, 14.055911], [3.888466, 10.524401, 16.59569], [4.740888, 8.03847, 16.193676], [4.52957, 7.670073, 13.646708], [1.955973, 7.088605, 14.024121], [1.734454, 6.696778, 16.573786], [2.582917, 4.206838, 16.183241], [2.350931, 3.808247, 13.647493], [-0.210551, 3.226667, 14.038162], [-0.430688, 2.851569, 16.581316], [0.419732, 0.362202, 16.181029], [-9.131545, 15.31007, 13.649628], [6.259731, 14.735539, 14.050534], [6.049252, 14.367888, 16.597673], [6.89812, 11.870999, 16.236901], [3.262757, 13.409152, 13.695802], [0.684835, 12.833428, 14.053553], [0.475186, 12.44504, 16.592425], [1.328019, 9.956923, 16.196218], [1.120354, 9.584978, 13.654023], [-1.453907, 8.998128, 14.029628], [-1.675614, 8.611866, 16.577587], [-0.825777, 6.121421, 16.182327], [-1.03641, 5.727072, 13.642812], [14.351476, 5.142949, 14.032121], [14.120165, 4.766251, 16.5794], [14.970682, 2.279914, 16.179736], [-2.296478, 11.499405, 13.644641], [-4.865183, 10.909731, 14.036324], [-5.083856, 10.528546, 16.584115], [-4.236604, 8.036611, 16.194794], [-4.444426, 7.642455, 13.655365], [10.942868, 7.061241, 14.04874], [10.713069, 6.68569, 16.589192], [11.561981, 4.197804, 16.183203], [-5.712533, 13.406244, 13.641724], [9.673465, 12.821411, 14.046295], [9.463889, 12.448252, 16.594375], [10.311152, 9.953469, 16.220217]]}}, "notes_on_the_results": {"warnings": ["One barrier is too near zero for this method to settle the type of alignment."]}, "run_times": ["r²SCAN+rVV10 relaxation of a free sheet in VASP, on 6×6 k-points (10 atoms): 965 s on 16 vCPUs (AMD EPYC).", "r²SCAN and HSE06 bands of a free sheet in VASP, on 6×6 k-points (10 atoms): 198 s on 60 vCPUs (AMD EPYC).", "r²SCAN bands of a free sheet with spin–orbit coupling in VASP, on 6×6 k-points (10 atoms): 126 s on 60 vCPUs (Intel Xeon).", "r²SCAN+rVV10 relaxation of a free sheet in VASP, on 8×8 k-points (4 atoms): 1,563 s on 16 vCPUs (AMD EPYC).", "r²SCAN and HSE06 bands of a free sheet in VASP, on 12×12 k-points (4 atoms): 526 s on 16 vCPUs (AMD EPYC).", "r²SCAN bands of a free sheet with spin–orbit coupling in VASP, on 36×36 k-points (4 atoms): 2,094 s on 16 vCPUs (AMD EPYC).", "r²SCAN+rVV10 search for the stack's spacing in VASP, on 2×2 k-points (154 atoms): 17,522 s on 60 vCPUs (AMD EPYC).", "r²SCAN+rVV10 relaxation of the stack in VASP, on 2×2 k-points, 2 runs (154 atoms): 10,081 to 11,579 s each on 60 vCPUs (AMD EPYC).", "r²SCAN+rVV10 energy and dipole of the stack in VASP, on 2×2 k-points (154 atoms): 7,432 s on 60 vCPUs (AMD EPYC).", "r²SCAN+rVV10 energy and dipole of the stack's lower sheet in VASP, on 2×2 k-points (90 atoms): 1,719 s on 60 vCPUs (AMD EPYC).", "r²SCAN+rVV10 energy and dipole of the stack's upper sheet in VASP, on 2×2 k-points (64 atoms): 2,486 s on 60 vCPUs (AMD EPYC)."]}